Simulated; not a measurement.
{"formula": "Bi", "space_group": "R-3m", "property": "the elastic constants, and the bulk, shear and Young's moduli", "method": {"name": "small strains, starting from the crystal as relaxed in rVV10", "program": "VASP 6.6.1", "run_in": "rVV10", "as_run": ["VASP strained the relaxed crystal, in rVV10."], "by_quantity": ["bulk modulus: rVV10, Hill's mean"], "in_general": "The cell is strained slightly along each independent direction, its atoms are relaxed, and the elastic constants are read from the stresses, in the ground state's own method and magnetic order. The moduli are Hill's means for a dense polycrystal at 0 K. They say how a perfect crystal gives at first, and nothing of when it yields or breaks. Our DFT code, VASP or ABINIT gives the forces and stresses, and our own scripts fit the constants to them. Outside our DFT code they also relax the atoms, and they correct VASP's stress for its cutoff."}, "notes": ["VASP strained the relaxed crystal, in rVV10."], "values": {"bulk_modulus_in_GPa": 33, "shear_modulus_in_GPa": 15, "Young's_modulus_in_GPa": 38}, "structure": {"cell": {"a": 4.632, "c": 12.072}, "sites": [["Bi", "6c", 0, 0, 0.2344]], "relaxed_in": "rVV10", "starting_structure": "a measured one from the Crystallography Open Database"}, "notes_on_the_results": {"notes": ["Elastic constants in GPa (atoms relaxed under strains of about 1%, x along a and y in the plane of a and b): C₁₁ = 70.3, C₁₂ = 23.3, C₁₃ = 23.0, C₃₃ = 36.5, C₄₄ = 12.1, C₁₄ = −7.6.", "A polycrystal, by Hill's mean: bulk modulus 33.3 GPa, shear modulus 14.6 GPa, Young's modulus 38.1 GPa, Poisson's ratio 0.31."]}, "run_times": {"this_calculation": ["The learned potential PET-OMat, finite-difference Hessian to precondition DFT's relaxation, 4 runs (2 atoms): 8 to 9 s each on 4 vCPUs, summing to 35 s.", "VASP, rVV10 relaxation in a fixed cell for the elastic constants, 4 runs (2 atoms, 18×18×18 k-mesh): from 5.7 min (3 steps) to 9.7 min (4 steps) on 16 vCPUs, summing to 30 min.", "Together these used 8.2 vCPU-hours."]}}